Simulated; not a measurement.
{"formula": "RbInP2O7", "space_group": "P2_1/c", "property": "phonon spectrum", "method": {"name": "harmonic phonons by finite displacements in r²SCAN", "program": "The DFT code for the forces and phonopy 4.13 for the interpolation, with our own scripts for the force constants and sums", "known_error": "In our tests of r²SCAN on insulators without moments, the highest optical frequency at Γ, without any longitudinal shift, was typically 1.3% from the measured one (91 crystals) and the entropy at 298 K 1.2% (62), with nine in ten within about 6 and 4%, but one soft polar mode was 30% too low."}, "notes": ["The force constants are from frozen waves at 8 distinct wavevectors, on a superlattice that is at least 15 Å across.", "The LO–TO splitting is from Born charges and ε∞ found by perturbation theory with r²SCAN.", "The optical frequencies at Γ are without the shift of the longitudinal modes.", "The sums over the modes are given whether or not the crystal survives to each temperature, and leave out anharmonicity and thermal expansion.", "An instability between the calculated wavevectors could be missed, as could a weak one to a uniform strain.", "The Debye temperature is that of a Debye spectrum with the same mean frequency, and can lie far from the usual one, which rests on the sound waves.", "The dispersion's lines are in the reciprocal axes of the conventional cell, and run from Γ up to the wave that doubles the primitive cell. A point with * is interpolated, which is least sure for the lowest branches, and can make a real mode imaginary. At ζ = 0 the longitudinal modes have their shift for that direction. Only the lowest and the highest modes are listed, and … stands for the rest.", "Wavevectors q are in the reciprocal axes of the conventional cell.", "The remaining notes are on the crystal's structure and ground state.", "The gap in r²SCAN is typically 20 to 30% too narrow, by our tests."], "values": {"has_imaginary_modes": false, "highest_frequency_cm-1": 1265, "optical_frequencies_at_gamma_cm-1": [35, 54, 59, 61, 63, 63, 67, 68, 72, 72, 76, 76, 80, 85, 90, 95, 97, 100, 102, 108, 112, 115, 118, 131, 138, 141, 148, 149, 154, 158, 158, 159, 163, 165, 167, 171, 174, 175, 182, 188, 190, 191, 211, 219, 225, 242, 242, 246, 253, 254, 266, 268, 279, 301, 303, 316, 318, 319, 321, 330, 340, 342, 343, 349, 355, 394, 396, 396, 404, 418, 419, 422, 425, 460, 460, 462, 468, 481, 484, 495, 500, 533, 535, 535, 537, 563, 568, 568, 571, 574, 575, 577, 578, 627, 627, 629, 631, 743, 750, 750, 756, 903, 903, 914, 916, 1012, 1015, 1019, 1019, 1057, 1057, 1058, 1059, 1065, 1068, 1092, 1093, 1094, 1101, 1113, 1113, 1127, 1162, 1162, 1174, 1192, 1221, 1228, 1244], "highest_longitudinal_frequency_at_gamma_cm-1": 1265, "frequencies_at_zone_boundary_cm-1": {"q = (1/2, 0, 0)": [36, 44, 50, 56, 57, 61, 63, 65, 74, 75, 77, 80, 86, 86, 86, 88, 88, 92, 95, 97, 102, 103, 109, 112, 120, 128, 129, 137, 140, 142, 144, 147, 148, 150, 152, 156, 166, 170, 173, 174, 182, 182, 184, 185, 199, 206, 213, 213, 244, 244, 249, 260, 260, 262, 264, 268, 311, 313, 316, 317, 322, 330, 331, 331, 350, 352, 352, 354, 390, 390, 394, 400, 417, 421, 421, 423, 457, 460, 460, 465, 488, 490, 492, 492, 534, 542, 542, 548, 568, 571, 573, 574, 575, 582, 582, 586, 627, 628, 629, 637, 743, 744, 751, 754, 915, 918, 931, 934, 1015, 1016, 1019, 1021, 1055, 1060, 1063, 1066, 1068, 1068, 1086, 1088, 1101, 1104, 1106, 1111, 1142, 1150, 1181, 1192, 1207, 1210, 1230, 1241], "q = (0, 1/2, 0)": [37, 37, 51, 51, 54, 54, 62, 62, 66, 66, 70, 70, 73, 73, 80, 80, 94, 94, 97, 97, 104, 104, 114, 114, 125, 125, 130, 130, 137, 137, 148, 148, 154, 154, 158, 158, 165, 165, 171, 171, 174, 174, 195, 195, 204, 204, 221, 221, 243, 243, 259, 259, 265, 265, 276, 276, 302, 302, 319, 319, 324, 324, 335, 335, 346, 346, 350, 350, 400, 400, 400, 400, 420, 420, 422, 422, 460, 460, 466, 466, 482, 482, 498, 498, 533, 533, 536, 536, 568, 568, 569, 569, 575, 575, 577, 577, 627, 627, 630, 630, 748, 748, 753, 753, 908, 908, 909, 909, 1015, 1015, 1016, 1016, 1056, 1056, 1066, 1066, 1078, 1078, 1080, 1080, 1104, 1104, 1122, 1122, 1162, 1162, 1179, 1179, 1204, 1204, 1241, 1241], "q = (1/2, 0, 1/2)": [37, 37, 56, 56, 62, 62, 70, 70, 72, 72, 75, 75, 89, 89, 97, 97, 103, 103, 103, 103, 108, 108, 116, 116, 122, 122, 133, 133, 134, 134, 139, 139, 143, 143, 169, 169, 169, 169, 176, 176, 177, 177, 183, 183, 188, 188, 191, 191, 247, 247, 258, 258, 263, 263, 273, 273, 314, 314, 318, 318, 328, 328, 339, 339, 347, 347, 354, 354, 388, 388, 395, 395, 419, 419, 424, 424, 459, 459, 462, 462, 481, 481, 497, 497, 537, 537, 549, 549, 569, 569, 575, 575, 578, 578, 585, 585, 624, 624, 631, 631, 744, 744, 753, 753, 907, 907, 944, 944, 1013, 1013, 1020, 1020, 1057, 1057, 1065, 1065, 1068, 1068, 1086, 1086, 1103, 1103, 1113, 1113, 1149, 1149, 1161, 1161, 1213, 1213, 1249, 1249], "q = (1/2, 1/2, 0)": [37, 37, 50, 50, 56, 56, 64, 64, 72, 72, 74, 74, 80, 80, 86, 86, 91, 91, 96, 96, 100, 100, 116, 116, 122, 122, 130, 130, 137, 137, 156, 156, 157, 157, 165, 165, 166, 166, 176, 176, 178, 178, 183, 183, 205, 205, 216, 216, 241, 241, 253, 253, 260, 260, 266, 266, 310, 310, 318, 318, 322, 322, 332, 332, 351, 351, 353, 353, 391, 391, 396, 396, 418, 418, 423, 423, 458, 458, 463, 463, 489, 489, 493, 493, 538, 538, 544, 544, 566, 566, 573, 573, 579, 579, 585, 585, 627, 627, 634, 634, 743, 743, 752, 752, 917, 917, 924, 924, 1017, 1017, 1018, 1018, 1058, 1058, 1063, 1063, 1084, 1084, 1092, 1092, 1097, 1097, 1108, 1108, 1141, 1141, 1189, 1189, 1202, 1202, 1238, 1238], "q = (0, 0, 1/2)": [43, 43, 46, 46, 55, 55, 64, 64, 69, 69, 71, 71, 79, 79, 84, 84, 88, 88, 93, 93, 100, 100, 107, 107, 119, 119, 131, 131, 144, 144, 152, 152, 155, 155, 164, 164, 171, 171, 175, 175, 181, 181, 189, 189, 191, 191, 210, 210, 243, 243, 263, 263, 266, 266, 278, 278, 308, 308, 313, 313, 326, 326, 334, 334, 343, 343, 353, 353, 393, 393, 399, 399, 419, 419, 426, 426, 460, 460, 466, 466, 489, 489, 493, 493, 533, 533, 538, 538, 568, 568, 569, 569, 578, 578, 580, 580, 626, 626, 628, 628, 745, 745, 756, 756, 906, 906, 914, 914, 1014, 1014, 1018, 1018, 1058, 1058, 1061, 1061, 1066, 1066, 1093, 1093, 1097, 1097, 1110, 1110, 1144, 1144, 1173, 1173, 1227, 1227, 1258, 1258], "q = (1/2, 1/2, 1/2)": [46, 46, 56, 56, 62, 62, 65, 65, 68, 68, 74, 74, 82, 82, 87, 87, 97, 97, 100, 100, 111, 111, 112, 112, 123, 123, 139, 139, 144, 144, 147, 147, 152, 152, 165, 165, 170, 170, 171, 171, 174, 174, 187, 187, 192, 192, 192, 192, 249, 249, 253, 253, 266, 266, 270, 270, 314, 314, 315, 315, 327, 327, 335, 335, 349, 349, 355, 355, 389, 389, 394, 394, 420, 420, 424, 424, 460, 460, 461, 461, 481, 481, 497, 497, 539, 539, 546, 546, 571, 571, 572, 572, 578, 578, 586, 586, 624, 624, 631, 631, 744, 744, 753, 753, 908, 908, 934, 934, 1013, 1013, 1020, 1020, 1058, 1058, 1062, 1062, 1082, 1082, 1094, 1094, 1096, 1096, 1113, 1113, 1146, 1146, 1160, 1160, 1213, 1213, 1248, 1248], "q = (0, 1/2, 1/2)": [50, 50, 56, 56, 60, 60, 63, 63, 65, 65, 77, 77, 79, 79, 81, 81, 97, 97, 99, 99, 106, 106, 116, 116, 119, 119, 129, 129, 134, 134, 143, 143, 150, 150, 161, 161, 164, 164, 169, 169, 183, 183, 186, 186, 195, 195, 205, 205, 251, 251, 260, 260, 272, 272, 276, 276, 309, 309, 315, 315, 328, 328, 334, 334, 348, 348, 348, 348, 395, 395, 398, 398, 421, 421, 425, 425, 460, 460, 465, 465, 489, 489, 492, 492, 535, 535, 536, 536, 568, 568, 569, 569, 578, 578, 580, 580, 626, 626, 627, 627, 746, 746, 755, 755, 909, 909, 910, 910, 1015, 1015, 1015, 1015, 1058, 1058, 1064, 1064, 1077, 1077, 1081, 1081, 1101, 1101, 1108, 1108, 1145, 1145, 1173, 1173, 1228, 1228, 1253, 1253]}, "dispersion_cm-1": {"(ζ, 0, 0)": {"ζ = 0": [0, 0, 0, 35, 54, 59, 61, 63, 63, 67, 68, 72, 72, 76, 79, 80, 85, "…", 1192, 1197, 1224, 1228, 1244], "ζ = 1/4*": [28, 35, 40, 50, 58, 59, 62, 63, 66, 67, 71, 74, 74, 78, 78, "…", 1192, 1200, 1219, 1229, 1243], "ζ = 1/2": [36, 44, 50, 56, 57, 61, 63, 65, 74, 75, 77, 80, 86, 86, 87, "…", 1192, 1207, 1210, 1230, 1241]}, "(0, ζ, 0)": {"ζ = 0": [0, 0, 0, 35, 54, 59, 63, 63, 67, 68, 68, 72, 73, 76, 77, 80, 87, "…", 1183, 1192, 1221, 1228, 1246], "ζ = 1/4*": [19, 29, 38, 42, 53, 61, 63, 63, 65, 65, 69, 70, 72, 76, 77, "…", 1182, 1195, 1213, 1234, 1245], "ζ = 1/2": [37, 37, 51, 51, 54, 54, 62, 62, 66, 66, 70, 70, 73, 73, 80, 80, 94, 94, 97, 97, 104, 104, 114, 114, 125, 125, 130, 130, 137, 137, "…", 1122, 1122, 1161, 1161, 1179, 1179, 1204, 1204, 1241, 1241]}, "(0, 0, ζ)": {"ζ = 0": [0, 0, 0, 35, 54, 59, 61, 63, 63, 67, 68, 72, 72, 76, 78, 80, 85, "…", 1192, 1206, 1228, 1244, 1265], "ζ = 1/4*": [15, 25, 32, 51, 55, 56, 59, 62, 66, 68, 70, 71, 76, 79, 81, "…", 1181, 1218, 1229, 1250, 1263], "ζ = 1/2": [43, 43, 46, 46, 55, 55, 64, 64, 69, 69, 71, 71, 79, 79, 84, 84, 88, 88, 93, 93, 100, 100, 107, 107, 119, 119, 131, 131, 144, 144, "…", 1110, 1110, 1144, 1144, 1173, 1173, 1227, 1227, 1258, 1258]}}, "density_of_states": {"bin_width_cm-1": 100, "percent_of_modes": [15, 20, 8, 12, 9, 9, 3, 3, 0, 3, 10, 5, 3]}, "mean_frequency_cm-1": 466, "mean_frequency_by_element_cm-1": {"Rb": 78, "In": 177, "P": 646, "O": 511}, "debye_temperature_of_the_mean_frequency_K": 893, "widest_gap_cm-1": 146, "branch_groups": [{"branches": 48, "range_cm-1": [0, 225], "kinetic_energy_percent": {"O": 45, "Rb": 25, "In": 20, "P": 10}}, {"branches": 8, "range_cm-1": [241, 293], "kinetic_energy_percent": {"O": 69, "In": 18, "P": 12}}, {"branches": 12, "range_cm-1": [301, 357], "kinetic_energy_percent": {"O": 85}}, {"branches": 4, "range_cm-1": [388, 405], "kinetic_energy_percent": {"O": 86}}, {"branches": 4, "range_cm-1": [417, 426], "kinetic_energy_percent": {"O": 90}}, {"branches": 4, "range_cm-1": [457, 468], "kinetic_energy_percent": {"O": 80, "P": 19}}, {"branches": 4, "range_cm-1": [480, 500], "kinetic_energy_percent": {"O": 71, "P": 28}}, {"branches": 4, "range_cm-1": [533, 552], "kinetic_energy_percent": {"O": 63, "P": 36}}, {"branches": 8, "range_cm-1": [563, 599], "kinetic_energy_percent": {"O": 75, "P": 24}}, {"branches": 4, "range_cm-1": [623, 637], "kinetic_energy_percent": {"O": 76, "P": 23}}, {"branches": 4, "range_cm-1": [743, 756], "kinetic_energy_percent": {"O": 50, "P": 49}}, {"branches": 4, "range_cm-1": [902, 968], "kinetic_energy_percent": {"O": 78, "P": 22}}, {"branches": 4, "range_cm-1": [1012, 1021], "kinetic_energy_percent": {"O": 96}}, {"branches": 20, "range_cm-1": [1055, 1265], "kinetic_energy_percent": {"O": 64, "P": 36}}], "zero_point_energy_meV_per_atom": 86.6, "vibrational_free_energy_meV_per_atom": {"50 K": 86, "100 K": 84, "200 K": 73, "298 K": 56, "600 K": -30, "1000 K": -194}, "vibrational_entropy_J_per_K_mol_atoms": {"50 K": 2.3, "100 K": 6.5, "200 K": 14.0, "298 K": 20.0, "600 K": 33.6, "1000 K": 45.2}, "isochoric_heat_capacity_J_per_K_mol_atoms": {"50 K": 4.1, "100 K": 8.2, "200 K": 13.5, "298 K": 16.8, "600 K": 21.6, "1000 K": 23.6}, "isochoric_specific_heat_at_298_K_J_per_g_K": 0.493, "mean_on_site_force_constant_N_per_m": {"Rb": 36, "In": 288, "P": 1029, "O": 363}, "rms_displacement_along_one_axis_at_298_K_Å": {"Rb": 0.136, "In": 0.078, "P": 0.084, "O": 0.121}, "rms_displacement_along_one_axis_at_0_K_Å": {"Rb": 0.053, "In": 0.034, "P": 0.042, "O": 0.063}, "rms_displacement_by_axis_at_298_K_Å": {"Rb": {"a": 0.135, "b": 0.15, "c": 0.128}, "In": {"a": 0.079, "b": 0.071, "c": 0.083}, "P": {"a": 0.083, "b": 0.083, "c": 0.084}, "O": {"a": 0.116, "b": 0.123, "c": 0.125}}}, "structure": {"cell": {"a": 7.553, "b": 10.481, "c": 8.536, "beta": 105.56}, "sites": [["Rb", "4e", 0.1844, 0.1818, 0.0536], ["In", "4e", 0.2362, 0.5992, 0.2573], ["P", "4e", 0.1302, 0.5988, 0.8257], ["P", "4e", 0.4375, 0.6364, 0.6889], ["O", "4e", 0.0067, 0.0016, 0.2215], ["O", "4e", 0.0755, 0.731, 0.7539], ["O", "4e", 0.1371, 0.5913, 0.0022], ["O", "4e", 0.3232, 0.604, 0.5194], ["O", "4e", 0.335, 0.5687, 0.8109], ["O", "4e", 0.3697, 0.0805, 0.7672], ["O", "4e", 0.4528, 0.7217, 0.2302]], "relaxed_in": "r²SCAN", "starting_structure": "a measured one from the Crystallography Open Database"}, "ground_state": {"method": "r²SCAN", "program": "dft", "energy_above_hull_meV_per_atom": 0, "magnetic_order": "none"}, "notes_on_the_results": {"notes": ["The zone's boundary is listed only where a wave doubles the cell. The softest mode there has 64% of its kinetic energy on O and 27% on Rb. O moves furthest."]}, "run_times": {"this_property": ["r²SCAN single point, 298 runs: from 14 s (44 atoms, 32 k-points) to 2.1 min (88 atoms, 16 k-points) on 16 vCPUs, summing to 4.5 h.", "r²SCAN DFPT permittivity and Born charges with their ground state (44 atoms, 20 k-points, further k-points of its own for the field's response): 60 s on 16 vCPUs (Intel Xeon).", "phonopy, phonon spectrum and thermal properties from given force constants (44 atoms): 36 s on 4 vCPUs (Intel Xeon).", "phonopy, phonon density of states from given force constants (44 atoms): 4 s on 4 vCPUs (Intel Xeon).", "phonopy, phonon dispersion from given force constants (44 atoms): 3 s on 4 vCPUs (Intel Xeon).", "Together these used 72 vCPU-hours."]}}